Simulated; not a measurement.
{"formula": "Cs4Cu6S5", "space_group": "P31m", "property": "electric field gradients and quadrupole couplings", "method": {"name": "r²SCAN+rVV10", "program": "dft", "known_error": "In our tests on 74 crystals, 83 quadrupole couplings of various elements lay typically 10% from the measured ones, and within 25% four times in five, though small ones can be far off."}, "notes": ["The gradients are for atoms at rest. Vzz is the tensor's principal value of largest size. A coupling is the size of eQVzz/h, for the isotope's tabulated quadrupole moment Q (Stone, IAEA, INDC(NDS)-0833, 2021). A site's number counts its element's sites in the structure's order.", "The remaining notes are on the crystal's structure and ground state.", "r²SCAN+rVV10 puts Cu's and Ag's filled d levels too high, so such a compound's gap is typically 0.6 to 1.1 eV too narrow, and can close."], "caution": "The crystal's structure or ground state is in some doubt; see the notes after the results.", "structure": {"cell": {"a": 9.082, "c": 6.447}, "sites": [["Cs", "1a", 0, 0, 0], ["Cs", "3c", 0.3665, 0, 0.424], ["Cu", "6d", 0.1678, 0.6777, 0.8906], ["S", "2b", "1/3", "2/3", 0.1213], ["S", "3c", 0.7005, 0, 0.6775]], "relaxed_in": "r²SCAN+rVV10", "starting_structure": "a guess, made by putting other elements into another crystal's structure, and relaxing or resizing it with learned potentials"}, "values": {"sites": {"Cs1": {"Vzz_1e21_V_per_m2": 3.09, "asymmetry": 0.0, "isotope": "133Cs", "quadrupole_coupling_size_MHz": 0.256, "highest_NQR_line_MHz": 0.055}, "Cs2": {"Vzz_1e21_V_per_m2": 6.67, "asymmetry": 0.06, "isotope": "133Cs", "quadrupole_coupling_size_MHz": 0.553, "highest_NQR_line_MHz": 0.119}, "Cu": {"Vzz_1e21_V_per_m2": -9.4, "asymmetry": 0.02, "Vzz_axis": "towards a neighbouring S", "isotope": "63Cu", "quadrupole_coupling_size_MHz": 50.0, "highest_NQR_line_MHz": 25.0}, "S1": {"Vzz_1e21_V_per_m2": 1.51, "asymmetry": 0.0, "isotope": "33S", "quadrupole_coupling_size_MHz": 2.53, "highest_NQR_line_MHz": 1.26}, "S2": {"Vzz_1e21_V_per_m2": -5.66, "asymmetry": 0.41, "isotope": "33S", "quadrupole_coupling_size_MHz": 9.49, "highest_NQR_line_MHz": 4.87}}}, "ground_state": {"method": "r²SCAN+rVV10", "program": "dft", "energy_above_hull_meV_per_atom": 33, "magnetic_order": "none"}, "notes_on_the_results": {"notes": ["Among the atoms of Cu, Vzz lies along 6 different directions.", "By Löwdin's projections, Cu's d orbitals hold 9.77 electrons, and dxy + dx²−y² − (dxz + dyz)/2 − dz² is +0.16, with z along the axis of Vzz. These counts move charge from anions to cations, so they compare only between sites with like neighbours, and to about 0.03 electron. A positive imbalance makes Vzz more positive, but uneven p orbitals, which aren't counted, often outweigh it.", "The remaining notes are on the crystal's structure and ground state.", "The crystal's relaxation moved far from the starting structure."]}, "run_times": {"this_property": ["r²SCAN+rVV10 single point with electric field gradients (15 atoms, 96 k-points): 49 s on 4 vCPUs (Intel Xeon).", "r²SCAN+rVV10 single point (15 atoms, 96 k-points): 66 s on 4 vCPUs (Intel Xeon).", "Together these used 7.7 vCPU-minutes."]}}